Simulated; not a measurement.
{"formula": "CaNi(SO4)2", "space_group": "C2/m", "property": "dielectric response", "method": {"name": "r²SCAN+U (U = 2.4 eV on Ni) finite displacements for the vibrations and the Born charges, by forces and Berry phases, and HSE06 perturbation theory for the electronic permittivity, at 0 K, in its magnetic order and averaged over that order's domains", "program": "dft", "known_error": "In our tests of this method on magnetic insulators in which HSE06 gave a value, most of them with a U, the electronic permittivity was typically 5% from the measured one (12 crystals, whose mean errors reached 10%), and the static one typically 7% (15, many measured at room temperature, whose mean errors reached 21%)."}, "notes": ["Perturbation theory here doesn't take r²SCAN with spin, so the electronic permittivity is HSE06's, on the same structure.", "The indices and the reflectance, at normal incidence, hold well below the gap and above the vibrations, and the polarisability is by Clausius and Mossotti's relation. A single permittivity is a mean over directions, and the single index and the reflectance follow from the mean electronic permittivity. The principal indices are listed lowest first, and the birefringence is their spread.", "Tensors have x along a and y in the plane of a and b, and a Born tensor is that of the atom at its site's listed position, with a row for each direction of the field. An element's sites are numbered in the structure's order.", "The listed frequencies are harmonic, at Γ and transverse, with each degenerate set given once, and a negative one is imaginary. Stability away from Γ wasn't calculated.", "The remaining notes are on the crystal's structure and ground state.", "In our tests on oxides of divalent Mn or Ni, the gap in r²SCAN with a U was mostly too narrow, by up to 1.8 eV.", "r²SCAN+U can choose the wrong magnetic order, or give one to a crystal that really has none."], "caution": "Some of these results are doubtful; see the notes after them.", "structure": {"cell": {"a": 7.978, "b": 5.217, "c": 6.996, "beta": 92.4}, "sites": [["Ca", "2a", 0, 0, 0], ["Ni", "2c", 0, 0, 0.5], ["S", "4i", 0.3636, 0, 0.7251], ["O", "4i", 0.248, 0, 0.5589], ["O", "4i", 0.2827, 0, 0.91], ["O", "8j", 0.0272, 0.2667, 0.2799]], "relaxed_in": "r²SCAN+U (U = 2.4 eV on Ni)", "starting_structure": "a calculated one from the Alexandria database"}, "values": {"static_permittivity": null, "electronic_permittivity": 2.66, "ionic_permittivity": null, "refractive_index": 1.63, "principal_refractive_indices": [1.62, 1.627, 1.643], "birefringence": 0.023, "reflectance_below_the_gap": 0.057, "electronic_polarisability_Å3_per_formula_unit": 12.4, "static_permittivity_tensor": null, "electronic_permittivity_tensor": [[2.63, 0, -0.01], [0, 2.7, 0], [-0.01, 0, 2.65]], "born_charges_e": [{"site": "Ca", "mean": 2.58, "tensor": [[2.45, 0, 0.2], [0, 2.48, 0], [-0.31, 0, 2.8]]}, {"site": "Ni", "mean": 2.3, "tensor": [[2.37, 0, -0.28], [0, 2.42, 0], [0.29, 0, 2.11]]}, {"site": "S", "mean": 3.79, "tensor": [[3.68, 0, 0.24], [0, 4.11, 0], [-0.19, 0, 3.56]]}, {"site": "O1", "mean": -1.42, "tensor": [[-1.83, 0, -0.83], [0, -0.89, 0], [-0.67, 0, -1.54]]}, {"site": "O2", "mean": -1.54, "tensor": [[-1.62, 0, 0.56], [0, -1.07, 0], [0.71, 0, -1.93]]}, {"site": "O3", "mean": -1.63, "tensor": [[-1.32, -0.79, 0.03], [-0.79, -2.3, 0.09], [0.08, 0.12, -1.27]]}], "infrared_active_frequencies_cm-1": [-27, 146, 147, 185, 217, 231, 248, 286, 334, 456, 488, 591, 595, 665, 990, 1025, 1101, 1191], "permittivity_that_each_adds": null, "other_optical_frequencies_cm-1": [138, 141, 171, 190, 264, 306, 442, 493, 594, 595, 682, 997, 1018, 1118, 1256], "highest_polar_longitudinal_frequency_cm-1": 1284}, "ground_state": {"method": "r²SCAN+U", "program": "dft", "energy_above_hull_meV_per_atom": 15, "magnetic_order": "antiferromagnetic"}, "notes_on_the_results": {"notes": ["The static permittivity is too unsure to count as a result. A polar vibration, at 27i cm⁻¹, is too near zero to tell whether the crystal would distort, since for such a vibration a real frequency under 29 cm⁻¹ can't be told from an imaginary one. From the electrons and the real vibrations alone, the static permittivity would be 6.64 along b, and from 5.52 to 5.96 in the plane of a and c, with a mean of 6.04. That leaves out a polar vibration that came out imaginary or at zero, so a real crystal's value may be far higher for a field along that vibration's dipole.", "The lowest optical vibration's kinetic energy is 64% O and 34% Ca, and the highest one's 56% O and 44% S.", "By site, the lowest vibration's kinetic energy is 34% Ca, 32% O2 and 30% O3.", "The structure's symmetry forbids piezoelectricity.", "For comparison, the crystal was relaxed again and calculated wholly in PBEsol, with a U of 6.2 eV on Ni. Its volume there is 0.2% larger. Its gap on the k-mesh is then 4.00 eV. That gives a mean electronic permittivity of 2.90 and no firm static one, with the lowest vibration at 17 cm⁻¹. That relaxation, and any run in PBEsol with phonons or Berry phases, count in this record's times, but not in its values."]}, "run_times": {"this_property": ["r²SCAN+U finite-difference Γ-point phonons with their ground state (24 atoms, 32 k-points, spin-polarised): 4.6 min on 16 vCPUs (AMD EPYC).", "r²SCAN+U single point with Berry-phase polarisation, 37 runs (24 atoms, 60 k-points, spin-polarised): 11 to 29 s each on 16 vCPUs (AMD EPYC), summing to 14 min.", "HSE06 single point (24 atoms, 12 k-points, spin-polarised): 18 s on 16 vCPUs (AMD EPYC).", "HSE06 DFPT permittivity and Born charges with their ground state (24 atoms, 12 k-points, further k-points of its own for the field's response, spin-polarised): 98 s on 32 vCPUs (AMD EPYC).", "PBEsol+U single point (24 atoms, 32 k-points, spin-polarised): 22 s on 4 vCPUs (AMD EPYC).", "PBEsol+U single point (24 atoms, 144 k-points, spin-polarised): 19 s on 16 vCPUs (AMD EPYC).", "PBEsol+U relaxation (24 atoms, 32 k-points, spin-polarised, 6 steps): 13 s on 16 vCPUs (AMD EPYC).", "PBEsol+U single point with band energies, 2 runs (24 atoms, 144 k-points, spin-polarised): 32 s (bands at 77 k-points) and 48 s (bands at 134 k-points) on 16 vCPUs (AMD EPYC).", "PBEsol+U DFPT Γ-point phonons, permittivity and Born charges with their ground state (24 atoms, 32 k-points, further k-points of its own for the field's response, spin-polarised): 72 s on 16 vCPUs (AMD EPYC).", "Together these used 6.8 vCPU-hours."]}}